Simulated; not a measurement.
{"formula": "Ag4CdSi2S7", "space_group": "Cc", "property": "point defect", "of": {"defect": "Cd vacancy"}, "method": {"name": "r²SCAN supercell at one k-point, searched from several starting structures in PBEsol, corrected for its size, and set against HSE06's band edges", "program": "VASP 6.6.1, with our DFT code for the band edges and the permittivity, and pydefect 0.10.1 for the correction", "known_error": "This sort of defect wasn't checked systematically, but donors' levels deeper than 0.1 eV were 0.4 eV from measured ones on average, and anion vacancies' 0.6 eV, and localised holes were up to 0.8 eV too deep; formation energies were 0.5 eV off for Schottky and Frenkel pairs, nearly all in halides, and a like calculation of neutral oxygen vacancies was 0.8 eV off."}, "notes": ["Charges from +2 to −2 were calculated, in a supercell of 84 atoms whose images lie 10.6 Å apart. There, at one mean-value k-point, away from Γ, VASP relaxed 35 defect structures with PBEsol, and then, with r²SCAN, the best at each charge that the defect held. A relaxation stops, often at its first step in the second functional, once it is predicted to gain under 4 meV more in the first or 8 meV in the second, and that gain is counted. One that runs out of steps may have up to 50 meV left. The size correction (after Kumagai and Oba) uses a static permittivity of 9.4 to 9.5 by axis.", "At a charge of 0 or above, the vacancy's holes can bond the anions around it in many ways. So further starting structures brought those anions together, or moved one towards the empty site. The most promising new structures, if any, were also relaxed in r²SCAN, and count where it finds them clearly lower. A still lower one isn't ruled out.", "Only the nearest neighbours are listed, so longer bonds may be left out.", "The remaining notes are on the crystal's structure and ground state.", "r²SCAN puts Cu's and Ag's filled d levels too high, so such a compound's gap is typically 0.6 to 1.1 eV too narrow, and can close."], "caution": "Some of these results are doubtful; see the notes after them.", "values": {"host_band_gap_eV": 2.38, "stable_charges": [0, -1, -2], "further_charges_may_be_stable": true, "transition_levels": [{"charges": "0/-1", "above_valence_band_eV": null, "below_conduction_band_eV": null}, {"charges": "-1/-2", "above_valence_band_eV": 0.73, "below_conduction_band_eV": 1.65, "kind": "hole localised at the defect"}], "formation_energy_with_fermi_level_at_valence_band_top_eV": {"+2": 1.25, "0": null, "-1": 1.75, "-2": 2.49}, "formation_energy_with_fermi_level_in_mid_gap_eV": 0.11, "growth_for_these_energies": {"favours_the_defect": "most", "chemical_potentials_from_elements_at_0_K_eV": {"Cd": -1.78}, "in_equilibrium_with": ["elemental S", "solid SiS₂ from the Materials Project", "solid Ag₁₀Si₃S₁₁ from the Materials Project", "solid Ag₂CdSiS₄ (structure by analogy)"]}, "opposite_growth": {"chemical_potentials_from_elements_at_0_K_eV": {"Cd": -1.22}, "in_equilibrium_with": ["elemental Ag", "solid SiS₂ from the Materials Project", "solid Ag₁₀Si₃S₁₁ from the Materials Project", "solid Ag₂CdSiS₄ (structure by analogy)"], "adds_to_formation_energy_eV": 0.55}, "unpaired_electrons": {"-1": 1, "-2": 0}}, "structure": {"cell": {"a": 17.219, "b": 6.712, "c": 10.566, "beta": 93.35}, "sites": [["Ag", "4a", 0, 0.1034, 0], ["Ag", "4a", 0.0675, 0.2875, 0.3618], ["Ag", "4a", 0.219, 0.3033, 0.077], ["Ag", "4a", 0.2705, 0.1688, 0.46], ["Cd", "4a", 0.426, 0.1659, 0.1719], ["Si", "4a", 0.1362, 0.1856, 0.7157], ["Si", "4a", 0.3457, 0.3276, 0.7883], ["S", "4a", 0.0475, 0.3237, 0.8185], ["S", "4a", 0.1088, 0.1121, 0.1717], ["S", "4a", 0.1591, 0.3472, 0.5535], ["S", "4a", 0.2416, 0.1769, 0.8528], ["S", "4a", 0.3173, 0.3661, 0.2633], ["S", "4a", 0.3861, 0.1952, 0.6218], ["S", "4a", 0.4312, 0.2795, 0.9381]], "relaxed_in": "r²SCAN", "starting_structure": "a guess, made by putting other elements into another crystal's structure, and relaxing or resizing it with learned potentials"}, "ground_state": {"method": "r²SCAN", "program": "our DFT code", "energy_above_hull_meV_per_atom": 5, "magnetic_order": "none"}, "notes_on_the_results": {"notes": ["Aligned by the mean electrostatic potential, HSE06's valence-band top lies 0.50 eV below r²SCAN's, and its conduction-band bottom 0.19 eV above r²SCAN's, whose gap is 1.69 eV with the supercell's settings. Unless it is said below, a deep level stays put while those edges move, so its depth changes by that edge's shift.", "The level (0/−1) isn't given: a further hole may well be held like the one before it, but this method can't show how deeply. At the level (−1/−2) the hole is localised on and around one Ag (one with 4 S neighbours). Its energy is taken from the orbital that it empties, in the distorted cell with that orbital filled, since r²SCAN would spread it out, and moves with the valence-band top from r²SCAN to HSE06. In our tests holes that spread this far over their neighbours came out 0.2 to 0.3 eV too deep in a cell of the usual size.", "At a charge of −2, its 4 nearest S (at first 2.53 to 2.59 Å away) move about 0.15 Å inwards. At a charge of +2, one S atom nearby moves 3.2 Å, into the empty site, and then has 1 S at 2.00 Å. At a charge of −1 the defect has the localised hole. 27% of its orbital is on one Ag, with 23% in all on two S and 7% on another Ag nearby. The first Ag's 4 bonds to S, of 2.50 to 2.63 Å, change by between −0.07 and +0.20 Å. The Ag moves 0.39 Å relative to those neighbours.", "At a charge of 0 it or the atoms near it can rearrange, but the best such structure that was found misses being stable by 0.18 eV where it comes nearest: one S atom nearby moves 1.1 Å, and then has 1 S at 2.12 Å, 1 Si at 2.27 Å and 1 Ag at 2.52 Å, while 2 other S atoms move 0.7 to 0.9 Å.", "These energies put the crystal 5 meV per atom above its competing phases of other formulas, which is within the functional's error, so it is taken as level with them, which narrows the chemical potentials' range or fixes them.", "The following capture's numbers are only for information, and aren't settled, since the carrier is loosely trapped, and in GaN such a one's emission came out 0.8 eV too low. At a charge of −1 the defect can capture an electron from the conduction-band bottom, which frees 1.65 eV. The atoms then move, by 8.3 amu^½ Å in mass-weighted distance, and give 0.26 eV to phonons, so the emission peaks at 1.39 eV. Of that relaxation, 0.07 eV is the correction for the cell's size, mostly for the ions' polarisation beyond it. The motion and its forces are only those within the cell. By the forces that set off that motion, the phonons' mean energy is 33 meV, and so the Huang–Rhys factor is 7.9. That makes the band 0.22 eV wide at half its height in the cold, and 0.29 eV at 300 K. The two states' parabolas cross 1.9 eV up, which is the classical barrier to capture without light. Any error in HSE06's gap passes into these energies.", "These further numbers aren't settled. By r²SCAN's own states, at +2, +1, 0, −1 and −2, without the trapped one, (+2/0) lies 0.25 eV above the valence-band top, (0/−2) lies 0.36 eV above the valence-band top and the metastable (0/−1) lies 0.38 eV above the valence-band top. A carrier in a wide orbital is counted from its band edge there, and moves with it from r²SCAN to HSE06. The energy of so spread a hole depends on the cell. At its one k-point, the perfect crystal's highest filled level lies 0.18 eV below the valence-band top.", "With the Fermi level at the conduction-band bottom, Ag on Cd's site and a distant vacancy of Ag together cost 0.6 eV less, so there this vacancy may turn into such a pair. Whether a charge more positive than 0 is stable isn't known, since that turns on an energy that this method can't give.", "These numbers aren't settled, and are only for information. With the Fermi level at the valence-band top, the formation energy came out at 1.57 eV or less at a charge of 0. A bound isn't a run's energy, but that of the next charge with a weakly bound carrier added.", "With the Fermi level less than 1.14 eV below the conduction-band bottom its energy is below zero, so it would form until it had pushed the Fermi level back."]}, "run_times": {"this_property": ["Our DFT code, r²SCAN single point (28 atoms, 24 k-points): 44 s on 4 vCPUs (AMD EPYC).", "Our DFT code, HSE06 single point with band energies (28 atoms, 30 k-points, bands at 2 k-points): 7.4 min on 32 vCPUs (AMD EPYC).", "Our DFT code, r²SCAN single point with band energies (28 atoms, 36 k-points, bands at 4 k-points): 16 s on 16 vCPUs (AMD EPYC).", "Our DFT code, r²SCAN DFPT Γ-point phonons, permittivity and Born charges with their ground state (28 atoms, 24 k-points, further k-points of its own for the field's response): 5.5 min on 16 vCPUs (AMD EPYC).", "pydefect, finite-size charge corrections, 37 runs: 2 to 8 s each on 4 vCPUs (Intel Xeon), summing to 87 s.", "Its runs, timed or not, include those on the perfect crystal, and any on an element, but not those behind its hull of competing phases."]}}